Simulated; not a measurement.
{"formula": "In2GeSe", "space_group": "I-42d", "property": "point defect", "of": {"defect": "interstitial H"}, "method": {"name": "DD-RSH-CAM supercell at one k-point, with the atoms held where r²SCAN+rVV10 left them after a search in PBEsol, and corrected for its size", "program": "VASP 6.6.1, with our DFT code for the band gap and the permittivities, and pydefect 0.10.1 for the correction", "known_error": "Hydrogen's levels were 0.13 eV from measured ones on average in eight semiconductors."}, "notes": ["Those differ slightly, which adds to the error of any difference between the runs, and can by itself fail a check.", "Charges from +1 to −1 were calculated, in a supercell of 48 atoms whose images lie 11.5 Å apart. There, at one mean-value k-point, away from Γ, VASP relaxed twelve defect structures with PBEsol, and then, with r²SCAN+rVV10, the best at each charge that the defect held. A relaxation stops, often at its first step in the second functional, once it is predicted to gain under 4 meV more in the first or 8 meV in the second, and that gain is counted. One that runs out of steps may have up to 50 meV left. The size correction (after Kumagai and Oba) uses a static permittivity of 15.5 to 17.1 by axis, from our DFT code's perturbation theory with r²SCAN. That functional gives this crystal a direct gap of only 0.24 eV, so the permittivity is a rough one, from a coarse k-mesh that avoids the points of high symmetry.", "A shallow level's depth isn't the hybrid's own, since the model takes its mass and permittivity from the study in r²SCAN."], "caution": "Some of these results are doubtful; see the notes after them.", "structure": {"cell": {"a": 6.122, "c": 12.458}, "sites": [["In", "8d", 0.2283, 0.25, 0.125], ["Ge", "4a", 0, 0, 0], ["Se", "4b", 0, 0, 0.5]], "relaxed_in": "r²SCAN+rVV10", "starting_structure": "a calculated one from the Alexandria database"}, "values": {"host_band_gap_eV": 0.55, "stable_charges": [1, 0], "transition_levels": [{"charges": "+1/0", "above_valence_band_eV": 0.55, "below_conduction_band_eV": 0.0, "kind": "shallow donor"}]}, "ground_state": {"method": "r²SCAN+rVV10", "program": "our DFT code", "energy_above_hull_meV_per_atom": 15, "magnetic_order": "none"}, "notes_on_the_results": {"notes": ["VASP then ran DD-RSH-CAM on two of the defect's structures and on the perfect cell, with the atoms held. Those are the states that were stable in r²SCAN or might become so, and the hybrid hasn't tested any other charge. The valence-band top is the perfect cell's highest level, moved by r²SCAN's step from its k-point to the true top, and the gap of 0.5 eV is DD-RSH-CAM's by our DFT code. DD-RSH-CAM's share of exact exchange falls from 100% at short range to 7% at long range, which is the inverse of the crystal's electronic permittivity, and is half way between at 0.4 Å.", "As the Fermi level rises through the gap, the defect's charge goes from +1 to 0. (+1/0) is shallow: no deeper state of its electron was found, and a hydrogen-like model with a calculated band mass of 0.053 free-electron masses binds it by under 0.01 eV. No negative state was found to be stable in the gap.", "Counting from the valence-band top, the study from r²SCAN+rVV10's energies, in HSE06's gap of 0.5 eV, has (+1/0) shallow, under 0.01 eV from the conduction-band bottom by a hydrogen-like model.", "At a charge of +1, it has 1 Ge at 1.60 Å and 1 In at 1.93 Å.", "In DD-RSH-CAM some of the charge is in a band at a charge of 0, so that state is left out.", "These further numbers aren't settled. A state at a charge of 0 isn't counted, since some of the charge is in a band. If it is counted, then by DD-RSH-CAM's own states, at +1 and 0, (+1/0) lies 1.02 eV inside the conduction band. The energy of so spread an electron depends on the cell. At its one k-point, the perfect crystal's lowest empty level lies 1.29 eV above the conduction-band bottom, and the electron gains up to 0.13 eV by exchange with itself.", "Only its likeliest places were calculated, so a lower one may have been missed. With so narrow a gap in r²SCAN the bands are far from parabolic, so the band mass is rough, and so is a shallow level's depth. Only the nearest neighbours are listed, so longer bonds may be left out.", "The remaining notes are on the crystal's structure and ground state.", "In r²SCAN+rVV10, a gap as narrow as this crystal's is often half the real one, or less."]}, "run_times": {"this_property": ["Our DFT code, r²SCAN DFPT permittivity and Born charges with their ground state (8 atoms, 200 k-points, 10×10×10 k-mesh for the density and further k-points of its own for the field's response): 5.5 min on 4 vCPUs (Intel Xeon Platinum 8488C).", "Our DFT code, RPA@r²SCAN dielectric matrix at one q-point with its ground state (8 atoms, 4 k-points, 974 empty bands, 150 eV screening cutoff): 23 s on 16 vCPUs (AMD EPYC).", "Our DFT code, DD-RSH-CAM single point (8 atoms, 75 k-points): 55 s on 16 vCPUs (AMD EPYC).", "Our DFT code, DD-RSH-CAM's screened stand-in single point with band energies, 2 runs (8 atoms, 75 k-points): 92 s (bands at 1 k-point) and 99 s (bands at 3 k-points) on 16 vCPUs (AMD EPYC).", "Our DFT code, r²SCAN single point, 2 runs (8 atoms): 6 s (36 k-points) and 12 s (200 k-points) on 4 vCPUs (AMD EPYC).", "Our DFT code, r²SCAN single point with band energies, 4 runs (8 atoms): from 7 s (75 k-points, bands at 4 k-points) to 19 s (5×5×5 k-mesh, bands at 70 k-points) on 4 vCPUs, summing to 47 s.", "Our DFT code, HSE06 single point with band energies, 2 runs (8 atoms, 75 k-points): 56 s (bands at 1 k-point) and 68 s (bands at 3 k-points) on 16 vCPUs (AMD EPYC).", "Our DFT code, r²SCAN DFPT permittivity and Born charges with their ground state (8 atoms, 32 k-points): 7.5 min on 4 vCPUs (Intel Xeon 6975P-C).", "Our DFT code, r²SCAN DFPT Γ-point phonons with their ground state (8 atoms, 32 k-points): 12 min on 4 vCPUs (Intel Xeon 6975P-C).", "pydefect, finite-size charge corrections, 13 runs: 2 to 3 s each on 4 vCPUs, summing to 33 s.", "Its runs, timed or not, include those on the perfect crystal, and the semilocal search for the defect's structures."]}}